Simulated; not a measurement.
{"formula": "Ca3Ge4", "space_group": "P6_3/m", "property": "point defect", "of": {"defect": "Ga on Ge's site", "site": ["Ge", "6h", 0.3697, 0.0563, 0.25]}, "method": {"name": "r²SCAN supercell at one k-point, searched from several starting structures in PBEsol, corrected for its size, and set against HSE06's band edges", "program": "VASP 6.6.1, with our DFT code for the band edges and the permittivity, and pydefect 0.10.1 for the correction", "known_error": "Twenty-four acceptors' levels were 0.26 eV from measured ones on average, and mostly too deep; formation energies were 0.5 eV off for Schottky and Frenkel pairs, nearly all in halides, and a like calculation of neutral oxygen vacancies was 0.8 eV off."}, "caution": "Some of these results are doubtful; see the notes after them.", "values": {"host_band_gap_eV": 0.7, "stable_charges": [0, -1], "transition_levels": [{"charges": "0/-1", "above_valence_band_eV": 0.33, "below_conduction_band_eV": 0.37}], "formation_energy_with_fermi_level_at_valence_band_top_eV": {"+1": 0.5, "0": 0.4, "-1": 0.73}, "formation_energy_with_fermi_level_in_mid_gap_eV": 0.38, "growth_for_these_energies": {"favours_the_defect": "most", "chemical_potentials_from_elements_at_0_K_eV": {"Ga": -0.34, "Ge": -0.17}, "in_equilibrium_with": ["the phases into which the crystal would decompose, in its place", "solid CaGe₂ from the Materials Project", "solid CaGaGe from the Materials Project"]}, "unpaired_electrons": {"0": 1, "-1": 0}, "capture_of_a_carrier": {"charge_before": 0, "captures": "electron", "zero_phonon_line_eV": 0.37, "relaxation_energy_eV": 0.08, "mean_phonon_energy_meV": null, "huang_rhys_factor": null, "classical_barrier_to_nonradiative_capture_eV": null, "emission_peak_if_radiative_eV": 0.29, "emission_width_at_300_K_eV": 0.15}}, "structure": {"cell": {"a": 8.711, "c": 15.166}, "sites": [["Ca", "2a", 0, 0, 0.25], ["Ca", "2b", 0, 0, 0], ["Ca", "2c", "1/3", "2/3", 0.25], ["Ca", "12i", 0.0914, 0.4252, 0.5997], ["Ge", "2d", "2/3", "1/3", 0.25], ["Ge", "4f", "1/3", "2/3", 0.0526], ["Ge", "6h", 0.3697, 0.0563, 0.25], ["Ge", "12i", 0.0897, 0.3462, 0.1049]], "relaxed_in": "r²SCAN", "starting_structure": "a calculated one from the Materials Project"}, "ground_state": {"method": "r²SCAN", "program": "our DFT code", "energy_above_hull_meV_per_atom": 13, "magnetic_order": "none"}, "notes_on_the_results": {"notes": ["Charges from +1 to −1 were calculated, in a supercell of 126 atoms whose images lie 15.1 Å apart. There, at one mean-value k-point, away from Γ, VASP relaxed eleven defect structures with PBEsol, and then, with r²SCAN, the best at each charge that the defect held. A relaxation stops, often at its first step in the second functional, once it is predicted to gain under 4 meV more in the first or 8 meV in the second, and that gain is counted. One that runs out of steps may have up to 50 meV left. The size correction (after Kumagai and Oba) uses a static permittivity of 26 to 30 by axis, from our DFT code's perturbation theory with r²SCAN. That functional gives this crystal a direct gap of only 0.53 eV, so the permittivity is a rough one, from a coarse k-mesh that avoids the points of high symmetry. Of three sites it is on the one that is lowest at a charge of −1, by 0.17 and 0.28 eV in PBEsol. Its other charges were started only there, and on another site its levels may differ. Of the four sites that Ge has, only three were calculated.", "Aligned by the mean electrostatic potential, HSE06's valence-band top lies 0.10 eV below r²SCAN's, and its conduction-band bottom 0.12 eV above r²SCAN's, whose gap is 0.48 eV with the supercell's settings. Unless it is said below, a deep level stays put while those edges move, so its depth changes by that edge's shift.", "No positive state was found to be stable in the gap (though the crossing (+1/0) lies only 0.10 eV inside the valence band).", "At a charge of −1, it has 3 Ge at 2.46 to 2.50 Å and 1 Ca at 2.99 Å, where Ge had 3 Ge at 2.49 Å and 1 Ca at 3.01 Å. At a charge of 0, with one unpaired electron, it has 3 Ge at 2.45 to 2.49 Å and 1 Ca at 3.10 Å, where Ge had 3 Ge at 2.49 Å and 1 Ca at 3.01 Å.", "These energies put the crystal 13 meV per atom above its competing phases of other formulas, which is within the functional's error, so it is taken as level with them, which narrows the chemical potentials' range or fixes them.", "At a charge of 0 the defect can capture an electron from the conduction-band bottom, which frees 0.37 eV. The atoms then move, by 1.6 amu^½ Å in mass-weighted distance, and give 0.08 eV to phonons, so the emission peaks at 0.29 eV. They relax too little within the cell for the phonons' energy to be told from noise, but by a classical estimate the band is 0.15 eV wide at half its height at 300 K. As it came, that energy is 17 meV, for a Huang–Rhys factor of 4.6, which is only for information. The two states' parabolas cross 0.27 eV up, which is the classical barrier to capture without light. Any error in HSE06's gap passes into these energies. With so little relaxation the barrier can't be told from noise either. In our tests in GaN, this method's emission peaks were 0.15 to 0.9 eV too low.", "At a charge of +1, where it isn't stable, the last carriers may be the band's own, which only so small a cell holds near the defect. Only the nearest neighbours are listed, so longer bonds may be left out.", "The remaining notes are on the crystal's structure and ground state.", "Learned potentials relaxed some other structures of this formula and put them higher, and DFT didn't calculate them, so one may still be lower.", "In r²SCAN, a gap as narrow as this crystal's is often half the real one, or less."]}, "run_times": {"this_property": ["Our DFT code, r²SCAN single point (42 atoms, 18 k-points): 36 s on 4 vCPUs (Intel Xeon).", "Our DFT code, HSE06 single point with band energies (42 atoms, 2×2×2 k-mesh, bands at 3 k-points): 6.2 min on 32 vCPUs (Intel Xeon).", "Our DFT code, r²SCAN single point with band energies (42 atoms, 32 k-points, bands at 4 k-points): 17 s on 16 vCPUs (AMD EPYC).", "Our DFT code, r²SCAN DFPT permittivity and Born charges with their ground state (42 atoms, 18 k-points): 22 min on 16 vCPUs (AMD EPYC).", "Our DFT code, r²SCAN DFPT Γ-point phonons with their ground state (42 atoms, 18 k-points): 5.1 h on 16 vCPUs (AMD EPYC).", "pydefect, finite-size charge corrections, 12 runs: 2 to 4 s each on 4 vCPUs (AMD EPYC), summing to 35 s.", "Its runs, timed or not, include those on the perfect crystal, and any on an element, but not those behind its hull of competing phases."]}}